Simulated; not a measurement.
{"formula": "TbFe2B2", "space_group": "I4/mmm", "property": "Raman spectrum", "method": {"name": "harmonic modes at Γ, from force constants by displacements in r²SCAN", "program": "Our DFT code, with our own scripts for the modes and their symmetries", "known_error": "In our tests on 8 metals, half of 23 measured Raman lines were met within 2.1%, but three were 13 to 15% off."}, "notes": ["Only a few kinds of bond are examined in naming a mode's motion, so it may also stretch others.", "The lines' areas aren't calculated.", "Scattering by magnons is left out.", "The k-points can move a metal's low modes far: in our tests a denser mesh raised one by half in one metal, and made a large imaginary one real in another.", "Our tests of these vibrations against measurement had no crystal with a partly filled 4f shell in the core.", "The remaining notes are on the crystal's structure and ground state.", "Tb is calculated as trivalent, with its 4f electrons held in the core, so their moment and levels are left out. Its PAW file is pslibrary's, regenerated with an added f projector that was set by agreement with VASP.", "r²SCAN puts the magnetic metals Cr, Fe and Co too low in energy beside many of their compounds, so one that has been made can seem unstable, most of all where that element is among its competing phases.", "r²SCAN can give a metal moments that are too large, or that the real one lacks, and can choose the wrong order."], "caution": "Some of these results are doubtful; see the notes after them.", "values": {"lines_allowed_by_symmetry": 4, "strongest_line_cm-1": null, "strongest_line_percent_of_area": null, "strongest_line_efficiency_1e-9_per_cm_per_sr": null, "total_efficiency_1e-9_per_cm_per_sr": null, "lines": [{"frequency_cm-1": 257, "symmetry": "Eg", "kinetic_energy_and_motion": "Fe 82%, B 18%"}, {"frequency_cm-1": 262, "symmetry": "B1g", "kinetic_energy_and_motion": "Fe 100%"}, {"frequency_cm-1": 325, "symmetry": "A1g", "kinetic_energy_and_motion": "B 100%; stretches Fe–B"}, {"frequency_cm-1": 542, "symmetry": "Eg", "kinetic_energy_and_motion": "B 82%, Fe 18%; stretches Fe–B"}], "optical_modes_by_where_symmetry_allows_them": {"Raman": "A1g + B1g + 2Eg", "infrared": "2A2u + 2Eu"}}, "structure": {"cell": {"a": 3.488, "c": 9.936}, "sites": [["Tb", "2a", 0, 0, 0], ["Fe", "4d", 0, 0.5, 0.25], ["B", "4e", 0, 0, 0.3602]], "relaxed_in": "r²SCAN", "starting_structure": "a calculated one from the Materials Project"}, "ground_state": {"method": "r²SCAN", "program": "our DFT code", "energy_above_hull_meV_per_atom": 51, "magnetic_order_without_4f_moments": "antiferromagnetic", "kind_of_order_is_decided_in_this_method": false}, "notes_on_the_results": {"notes": ["In frozen waves, with the same functional and other k-points, the mode nearest to the one at 325 cm⁻¹ lies at 306, so that frequency is doubtful.", "In r²SCAN the crystal has no gap, so any laser would be in resonance.", "A separate calculation of its harmonic spectrum, by frozen waves, found no imaginary mode at its own wavevectors.", "The remaining notes are on the crystal's structure and ground state.", "The magnetic order is undecided, since the lowest states are too close to rank with confidence."]}, "run_times": {"this_property": ["Our DFT code, r²SCAN finite-difference Γ-point phonons with their ground state (10 atoms, 726 k-points, spin-polarised): 9.3 min on 16 vCPUs (Intel Xeon)."]}}